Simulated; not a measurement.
{"title": "HCl adding across the Si–N back bond (to *NH) of (*N)₂(*NH)SiF, on amorphous Si₃N₄ with 4.3 NH₂ and 4.3 NH per nm², at site 2", "sort": "addition across a back bond", "process": "chemical etching, by neutral molecules or atoms in a vacuum, with no ions, light or solvent", "equation": "(*N)₂(*NH)SiF + HCl(g) → (*N)₂SiClF···*NH₂", "notation": "A star marks an atom that is bound to the rest of the solid, a dot a dangling bond, and (g) one molecule or atom in the gas.", "surface": "amorphous Si₃N₄ with 4.3 NH₂ and 4.3 NH per nm². On the reacting Si atom, F took the place of NH₂. The values are those of this slab's site 2 alone, and a glass's other sites can differ widely, even with the same formula.", "molecules": ["HCl, hydrogen chloride"], "series": [{"series": "A molecule breaks one of a surface atom's bonds (the proton's relay: none; the surface: amorphous Si₃N₄ with 4.3 NH₂ and 4.3 NH per nm²; the site: 2; the bond: to *NH (a back bond); the atom's end groups: F; the atom's bonds to the solid: 3)", "what_changes": "the etchant", "here": "HCl"}, {"series": "A molecule breaks one of a surface atom's bonds (the etchant: HCl; the proton's relay: none; the surface: amorphous Si₃N₄ with 4.3 NH₂ and 4.3 NH per nm²; the site: 2; the atom's end groups: F; the atom's bonds to the solid: 3; the kind of bond: one to the solid)", "what_changes": "the bond", "here": "to *NH (a back bond)"}, {"series": "A molecule breaks one of a surface atom's bonds (the etchant: HCl; the proton's relay: none; the surface: amorphous Si₃N₄ with 4.3 NH₂ and 4.3 NH per nm²; the site: 2; the bond: to *NH (a back bond); the atom's bonds to the solid: 3)", "what_changes": "the atom's end groups", "here": "F"}, {"series": "A molecule breaks one of a surface atom's bonds (the etchant: HCl; the proton's relay: none; the atom's end groups: F; the atom's bonds to the solid: 3; the kind of bond: one to the solid)", "what_changes": "the surface and its site, and where an atom has unlike bonds the one that breaks", "here": "amorphous Si₃N₄ with 4.3 NH₂ and 4.3 NH per nm²; site 2; (*N)₂(*NH)SiF; bond to *NH (a back bond)"}, {"series": "A molecule breaks one of a surface atom's bonds (the etchant: HCl; the proton's relay: none; the surface: amorphous Si₃N₄ with 4.3 NH₂ and 4.3 NH per nm²; the site: 2; the atom's end groups at first: F; the kind of bond: one to the solid; the earlier steps' gas: HF)", "what_changes": "the number of earlier steps on that atom, and where an atom has unlike bonds the one that breaks", "here": "0, (*N)₂(*NH)SiF, bond to *NH (a back bond)"}], "method": {"slab": "The slab was cut from a glass that learned NEP potentials quenched from the melt, and that r²SCAN+rVV10 relaxed to zero stress. Its lower part is held, and the cut bonds there are capped with H. The learned PET-MAD-S 1.6 annealed both the glass and the slab's top, and r²SCAN+rVV10 then chose among several forms. For this record DFT relaxed all but the 39 held atoms of the slab's 103 (Si₃₁N₄₅H₂₆F), in a periodic cell of 10.73 by 10.87 Å at 87° (1.16 nm²) that is 22.5 Å high. The cell's sides and the held atoms' places were set beforehand, with our DFT code, another plane-wave PAW code.", "dft": "Plane-wave PAW DFT in VASP 6.6.1, with a cutoff of 500 eV, the Γ point alone, Gaussian smearing of 0.01 eV and a dipole correction. Each gas is one molecule in a box, at the same cutoff. The PAW datasets are VASP's Cl_h, F_GW_new, H_GW, N_GW_new and Si, whose projectors are applied in real space on slabs. Structures were converged on r²SCAN+rVV10's own forces, to 0.03 eV/Å unless a doubt says otherwise, by our optimiser, in which a learned potential only chooses the next point. Each energy is then a single point from a fresh start, with its total moment held at a whole number. Where a closed shell on a slab had orbitals that polarise easily, or a narrow gap, a start with opposed moments was tried too, and a triplet if that won, if the gap was narrow or, in r²SCAN+rVV10, if one atom had filled and empty levels close together. A molecule with a small gap was tried at other total moments. Other methods began from r²SCAN+rVV10's moments, and on a slab kept an open shell's total. The lowest state is given, and that search can miss a lower one. The values in HSE06-D3(BJ), rev-vdW-DF2 and RPBE are such single points on r²SCAN+rVV10's structures, and not those methods' own minima or saddles. RPBE has no dispersion term, so can put a state that dispersion binds, as it does a large adsorbed molecule, far too high. Short launches in RPBE start each run, seed its spins, and print the charges of r²SCAN+rVV10's orbitals, which they then hold still. Their energies and forces, of which VASP can warn, aren't used. HSE06's exact exchange is on VASP's coarser grid (PRECFOCK = Fast), which by an estimate puts about 1% of such cases off by 0.02 to 0.05 eV, or over 10% of a small value.", "search": "Paths were searched with the potential PET-MAD (PET-MAD-S 1.6, learned from r²SCAN without spin), with D3(BJ) added. From 1 choice of reacting atoms it relaxed 152 poses with the bonds half made, tried to climb from 5 of them to saddles, and drove the bonds from 42 other starts, and found 35 paths, repeats included. 8 of the lowest paths were then tried in DFT. The record gives one that runs downhill from the gas if there is one, and otherwise the lowest, preferring those without side reactions. Each saddle has a negative curvature in DFT, and was followed down on both sides. A lower path, or another reaction altogether, may exist. Any barrier between the gas and the path's start wasn't searched for in DFT. Beside those counts, a second search from 22 new starts, with another learned potential, offered DFT one further path. The path that is given came from it. The lowest product was also sought by a second search, from new starts. Adsorbed forms were then sought again, by 230 relaxations on PET-MAD, this time also keeping those in which a proton passes to a base. Some began on the nearby NH₂ groups, which was only tried for hydrogen halides. DFT relaxed 2 of the new forms, which gave the adsorbed complex.", "zero_point_terms": "They are harmonic, from the vibrations of 9 atoms at and around the reacting bonds, with all the others held. DFT's are from central differences of 0.03 Å, which soften the turning of an X–H, so that a free H₂'s or HF's reads up to about 200i cm⁻¹. "}, "known_errors": ["Where 17 saddles from the same search were set against experiments, mostly for small molecules on silicon and metals, r²SCAN+rVV10's energy from the gas was off by 0.38 eV on average (70% of their mean size), and too low in 16. Against seven measured activation energies of eliminations from silanes, halodisilanes and germanes in the gas, r²SCAN+rVV10 with zero-point terms was off by 0.18 eV on average (8%), and missed our mark on the changes between like reactions (0.28 eV off, or about 100% of their mean size). On those molecules ωB97M-V (7%) and CCSD(T) (5%) met our marks. The highest step of one atom's removal didn't predict the measured activation energies of eight whole etches of Si and SiO₂, and missed our mark. Three of those, all by halogens or their atoms, had a stage for which no path to a stable product was found, and the other five were off by 0.8 eV on average (about 80%). These checks, and any counts of repeated searches, are from calculations in our DFT code, another code. The quickest 26 of 28 steps that were searched afresh in both codes had the same sort of outcome, though in one a search found only a part of the path. Their r²SCAN+rVV10 barriers and other energies differed by a mean 0.018 eV (under 2%), and by at most 0.05 eV but for two reaction energies (0.13 and 0.28 eV), whose searches probably found different products. The other 2 weren't compared.", "In a random 44 steps with a whole barrier, a harder search from another seed moved that by a mean 0.04 eV (3%), and lowered no highest saddle by over 0.05 eV, but in two it found only a barrier 0.3 or 0.5 eV (5 or 48%) higher. Of eight with a partial or stray path, it lowered one by 1.05 eV (75% of those barriers' mean). Of 11 with no barrier, it gave a saddle in one. ", "Energies are electronic ones, extrapolated to no smearing, with no zero-point, thermal or entropy terms and no spin–orbit coupling. They hold for this slab and coverage, and the slab's size wasn't varied for this case.", "A lower adsorbed form may still lie nearby. "], "doubts": ["This is one patch of 1.2 nm² of one glass, whose sites differ from each other and from other patches'. Its top has tetrahedra that share an edge, which may be unusually reactive.", "Some of these results are doubtful; see the notes after them."], "reacting_bonds": {"mechanism_searched": "The reacting Si atom gains Cl, and its N gains H. The learned potential found no product in which those two stay apart, so they may keep a dative bond (···).", "site_and_mechanism": "directly", "bonds_to_form": ["Si62–Cl104", "N68–H105"], "bonds_to_break": ["Cl104–H105"], "bonds_free_to_break_or_stay": ["Si62–N68"]}, "outcome": "Two saddles were found on the path.", "values": [{"quantity": "barrier, with further reactions", "definition": "The energy of saddle 2 less that of the adsorbed complex. It's the path's largest rise from a minimum to a later saddle. The path itself starts 0.68 eV above the latter, and no barrier between those two was calculated. It isn't that of the equation as written, since other bonds have changed too (in saddle 2, N48–Si62 parted or parting).", "eV": {"r²SCAN+rVV10": 1.34, "HSE06-D3(BJ)": 1.4, "rev-vdW-DF2": 1.29, "RPBE": 1.32}, "agreement": "The slab's 3 methods with dispersion span 0.11 eV, or 8% of r²SCAN+rVV10's value.", "zero_point_term_to_add_eV": {"r²SCAN+rVV10": 0.01}}, {"quantity": "saddle's energy from the gas, with further reactions", "definition": "The energy of saddle 2 less that of the reactants apart. It's negative where the saddle lies below the gas's level. It isn't that of the equation as written, since other bonds have changed too (in saddle 2, N48–Si62 parted or parting).", "eV": {"r²SCAN+rVV10": 0.2, "HSE06-D3(BJ)": 0.24, "rev-vdW-DF2": 0.21, "RPBE": 0.71}, "agreement": "The slab's 3 methods with dispersion agree on the sign, and span 0.04 eV, or 20% of r²SCAN+rVV10's value. RPBE, without dispersion, has the same sign as r²SCAN+rVV10.", "zero_point_term_to_add_eV": {"r²SCAN+rVV10": 0.17}}, {"quantity": "reverse barrier, with further reactions", "definition": "The energy of saddle 2 less that of the path's end. It's the largest such rise on the way back from the path's end. It isn't that of the equation as written, since other bonds have changed too (in saddle 2, N48–Si62 parted or parting; in the path's end, Si46–N55 and N48–Si62 parted).", "eV": {"r²SCAN+rVV10": 2.56, "HSE06-D3(BJ)": 2.52, "rev-vdW-DF2": 2.4, "RPBE": 2.69}, "agreement": "The slab's 3 methods with dispersion span 0.16 eV, or 6% of r²SCAN+rVV10's value.", "zero_point_term_to_add_eV": {"r²SCAN+rVV10": 0.0}}, {"quantity": "adsorption energy", "definition": "The energy of the adsorbed complex less that of the reactants apart. It's negative where the gas binds, and includes a proton's move to a base. Only places near the reacting sites were searched.", "eV": {"r²SCAN+rVV10": -1.14, "HSE06-D3(BJ)": -1.17, "rev-vdW-DF2": -1.09, "RPBE": -0.61}, "agreement": "The slab's 3 methods with dispersion agree on the sign, and span 0.08 eV, or 7% of r²SCAN+rVV10's value. RPBE, without dispersion, has the same sign as r²SCAN+rVV10.", "zero_point_term_to_add_eV": {"r²SCAN+rVV10": 0.16}}, {"quantity": "reaction energy, with further reactions", "definition": "The energy of the path's end less that of the reactants apart. It's negative where the step releases energy. The product is the minimum in which this path ends, and may not be the lowest. It isn't that of the equation as written, since other bonds have changed too (in the path's end, Si46–N55 and N48–Si62 parted).", "eV": {"r²SCAN+rVV10": -2.36, "HSE06-D3(BJ)": -2.28, "rev-vdW-DF2": -2.2, "RPBE": -1.98}, "agreement": "The slab's 3 methods with dispersion agree on the sign, and span 0.16 eV, or 7% of r²SCAN+rVV10's value. RPBE, without dispersion, has the same sign as r²SCAN+rVV10.", "zero_point_term_to_add_eV": {"r²SCAN+rVV10": 0.18}}], "notes": ["In the adsorbed complex a proton is already shared or has passed to a base, and no other bond has changed. That is the lowest state found before the highest saddle.", "Where two minima follow each other on the path, the saddle between them wasn't located. They can differ in conformation or in bonding.", "No rate is given, since the barrier or the vibrations that were calculated don't support one."], "states": {"about": "All of these are r²SCAN+rVV10's, unless a key names another method. An atom's number is its place in the cell, and a bonded neighbour is any atom within about 1.3 times the sum of the covalent radii, which at a saddle can be a mere contact. Energies count from the surface before the step, with any arriving gas far away. An imaginary wavenumber is from DFT's curvature along a direction that the optimiser's model gave, so its size is roughly a lower limit. Stiff vibrations are the harmonic ones above 1300 cm⁻¹, of the atoms around the reacting bonds alone. A slab's gap and edges are those of the whole thin slab at its k-points, surface states and underside included, so they aren't the material's own. Where a molecule has no bound empty level, its LUMO is a state of its box. The dipole is the whole cell's, and is positive where its positive end is on top. Bader's charges are from VASP's smooth valence density, in basins that critic2 found, and in tests lay up to 0.23 e from those of our DFT code (about 6% of Si's, and 10% of H's). ", "in_order": [{"state": "the surface before the step", "is": "a minimum", "lengths_Å": {"Si62–N68": 1.7}, "stiff_vibrations_per_cm": [3567], "bonded_neighbours_Å": {"Si62": "F103 1.61, N68 1.70, N56 1.78, N48 1.82", "N68": "H87 1.01, Si62 1.70, Si46 1.72"}, "bader_charges_e": {"Si62": 3.11, "N68": -1.98}, "gap_eV": {"r²SCAN+rVV10": 3.86, "HSE06-D3(BJ)": 4.58}, "band_edges_from_the_vacuum_eV": {"r²SCAN+rVV10": {"highest_filled": -4.75, "lowest_empty": -0.89}, "HSE06-D3(BJ)": {"highest_filled": -5.38, "lowest_empty": -0.8}}, "dipole_e_Å": 0.33, "angles_deg": {"Si62–N68–Si46": 111}}, {"state": "the arriving gas", "is": "a molecule of HCl", "lengths_Å": {"Cl104–H105": 1.28}, "stiff_vibrations_per_cm": [2979], "bonded_neighbours_Å": {"Cl104": "H105 1.28", "H105": "Cl104 1.28"}, "bader_charges_e": {"Cl104": -0.3, "H105": 0.3}, "homo_lumo_gap_eV": {"r²SCAN+rVV10": 7.79, "HSE06-D3(BJ)": 8.3}}, {"state": "the adsorbed complex", "is": "a minimum off the path, the lowest that was found before the step's heavy atoms react, which may lie at another site", "energy_eV": -1.14, "lengths_Å": {"Cl104–H105": 2.09, "H105–N91": 1.05, "Cl104–H89": 2.13}, "stiff_vibrations_per_cm": [2775, 3530], "bonded_neighbours_Å": {"H89": "N65 1.03", "N91": "H92 1.02, H105 1.05, H93 1.07, Si61 1.83", "Cl104": "none", "H105": "N91 1.05"}, "bader_charges_e": {"H89": 0.49, "N91": -1.58, "Cl104": -0.78, "H105": 0.52, "sum over the atoms from the gas": -0.26}, "gap_eV": {"r²SCAN+rVV10": 3.79, "HSE06-D3(BJ)": 4.71}, "dipole_e_Å": -0.42, "other_bonds_since_the_reactants": "N91–H105 formed"}, {"state": "the path's start", "is": "a minimum", "energy_eV": -0.46, "lengths_Å": {"Si62–Cl104": 4.15, "N68–H105": 1.65, "Cl104–H105": 1.37, "Si62–N68": 1.72}, "stiff_vibrations_per_cm": [1854, 3415], "bonded_neighbours_Å": {"Si62": "F103 1.61, N68 1.72, N56 1.77, N48 1.81", "N68": "H87 1.02, Si62 1.72, Si46 1.76", "Cl104": "H105 1.37", "H105": "Cl104 1.37"}, "bader_charges_e": {"Si62": 3.11, "N68": -1.92, "Cl104": -0.51, "H105": 0.42, "sum over the atoms from the gas": -0.09}, "gap_eV": {"r²SCAN+rVV10": 3.95, "HSE06-D3(BJ)": 4.81}, "dipole_e_Å": -0.07}, {"state": "saddle 1", "is": "a saddle", "energy_eV": -0.46, "lengths_Å": {"Si62–Cl104": 4.04, "N68–H105": 1.44, "Cl104–H105": 1.45, "Si62–N68": 1.74}, "angles_deg": {"H105–Cl104–Si62": 22, "N68–Si62–Cl104": 37, "Cl104–H105–N68": 165, "Si62–N68–H105": 120}, "stiff_vibrations_per_cm": [3366], "bonded_neighbours_Å": {"Si62": "F103 1.60, N68 1.74, N56 1.77, N48 1.81", "N68": "H87 1.03, Si62 1.74, Si46 1.78", "Cl104": "H105 1.45", "H105": "Cl104 1.45"}, "bader_charges_e": {"Si62": 3.11, "N68": -1.88, "Cl104": -0.59, "H105": 0.44, "sum over the atoms from the gas": -0.15}, "gap_eV": {"r²SCAN+rVV10": 3.96, "HSE06-D3(BJ)": 4.85}, "dipole_e_Å": -0.21}, {"state": "intermediate 1", "is": "a minimum", "energy_eV": -0.49, "lengths_Å": {"Si62–Cl104": 4.04, "N68–H105": 1.15, "Cl104–H105": 1.75, "Si62–N68": 1.77}}, {"state": "intermediate 2", "is": "a minimum", "energy_eV": -0.58, "lengths_Å": {"Si62–Cl104": 3.76, "N68–H105": 1.03, "Cl104–H105": 3.22, "Si62–N68": 1.78}, "stiff_vibrations_per_cm": [1521, 2282, 3264], "bonded_neighbours_Å": {"Si62": "F103 1.60, N56 1.76, N68 1.78, N48 1.81", "N68": "H105 1.03, H87 1.10, Si62 1.78, Si46 1.82", "Cl104": "none", "H105": "N68 1.03"}, "bader_charges_e": {"Si62": 3.11, "N68": -1.85, "Cl104": -0.76, "H105": 0.49, "sum over the atoms from the gas": -0.26}, "gap_eV": {"r²SCAN+rVV10": 3.8, "HSE06-D3(BJ)": 4.71}, "dipole_e_Å": -0.52}, {"state": "saddle 2", "is": "a saddle", "energy_eV": 0.2, "lengths_Å": {"Si62–Cl104": 2.26, "N68–H105": 1.04, "Cl104–H105": 3.04, "Si62–N68": 1.81}, "angles_deg": {"H105–Cl104–Si62": 48, "N68–Si62–Cl104": 85, "Cl104–H105–N68": 65, "Si62–N68–H105": 103}, "stiff_vibrations_per_cm": [1580, 3135, 3392], "bonded_neighbours_Å": {"Si62": "F103 1.61, N56 1.74, N68 1.81, N48 2.28, Cl104 2.26", "N68": "H87 1.02, H105 1.04, Si62 1.81, Si46 1.81", "Cl104": "Si62 2.26", "H105": "N68 1.04"}, "bader_charges_e": {"Si62": 3.05, "N68": -1.8, "Cl104": -0.78, "H105": 0.53, "sum over the atoms from the gas": -0.25}, "gap_eV": {"r²SCAN+rVV10": 3.96, "HSE06-D3(BJ)": 4.7}, "dipole_e_Å": 0.1}, {"state": "the path's end", "is": "a minimum", "energy_eV": -2.36, "lengths_Å": {"Si62–Cl104": 2.06, "N68–H105": 1.02, "Cl104–H105": 3.22, "Si62–N68": 1.72}, "stiff_vibrations_per_cm": [3307, 3420], "bonded_neighbours_Å": {"Si62": "F103 1.61, N56 1.68, N68 1.72, Cl104 2.06", "N68": "H105 1.02, Si62 1.72, Si46 1.75", "Cl104": "Si62 2.06", "H105": "N68 1.02"}, "bader_charges_e": {"Si62": 3.11, "N68": -1.97, "Cl104": -0.77, "H105": 0.44, "sum over the atoms from the gas": -0.33}, "gap_eV": {"r²SCAN+rVV10": 4.16, "HSE06-D3(BJ)": 4.82}, "dipole_e_Å": 0.2, "other_bonds_since_the_reactants": "Si46–N48 and N55–H87 formed, and Si46–N55, N48–Si62 and N68–H87 parted"}]}, "structures": {"about": "Positions in Å of the reacting groups and the atoms that hold them, with the vacuum along +z. The minima and saddles are r²SCAN+rVV10's. The slab is periodic in its plane, so two bonded atoms may be printed a cell apart.", "the path's start": "Si46 7.83 -0.52 11.49; N48 7.77 2.43 11.44; N56 4.72 1.26 12.20; Si62 6.41 1.76 12.43; N68 7.28 0.35 12.92; H87 6.71 -0.34 13.41; F103 6.25 2.75 13.69; Cl104 8.54 0.16 15.61; H105 8.17 0.35 14.31", "saddle 1": "Si46 7.83 -0.52 11.48; N48 7.76 2.43 11.44; N56 4.71 1.26 12.19; Si62 6.40 1.77 12.42; N68 7.25 0.34 12.92; H87 6.60 -0.35 13.32; F103 6.25 2.74 13.69; Cl104 8.49 0.19 15.50; H105 8.02 0.35 14.13", "saddle 2": "Si46 7.85 -0.49 11.43; N48 7.85 2.39 11.46; N56 4.70 1.27 12.23; Si62 6.23 1.74 12.92; N68 7.44 0.39 12.96; H87 7.15 -0.31 13.65; F103 6.29 3.25 13.47; Cl104 5.72 1.08 15.01; H105 8.27 0.84 13.40", "the path's end": "Si46 7.73 0.43 11.24; N48 8.11 2.15 11.18; N56 4.55 1.11 12.37; Si62 5.84 1.06 13.45; N68 7.27 0.27 12.93; H87 8.00 -1.53 13.34; F103 6.12 2.58 13.88; Cl104 5.33 0.24 15.27; H105 8.04 0.52 13.55"}, "notes_on_the_results": {"doubts": ["The path's start lies 0.68 eV above the adsorbed complex. No path up to it was converged, so a higher saddle may lie there.", "By the path's end, Si46–N55, N48–Si62 and N68–H87 parted too. The equation doesn't show that, and the energies include it.", "One of the potential's lowest adsorbed complexes reacted as DFT relaxed it, by this step or another, so there may be a way with no barrier."]}, "run_times": ["r²SCAN+rVV10 relaxation in VASP, with the learned potential PET-MAD choosing the steps (103 atoms): 428 s on 16 vCPUs (AMD EPYC).", "r²SCAN+rVV10 single point in VASP, after a rough start in RPBE, 15 runs (103 to 105 atoms): 136 to 253 s each on 32 vCPUs (AMD EPYC, Intel Xeon).", "search for the lowest product with the learned potential PET-MAD and D3(BJ), 2 runs (105 atoms): 376 to 452 s each on 16 vCPUs (AMD EPYC, Intel Xeon).", "search for the step's paths with the learned potential PET-MAD and D3(BJ) (105 atoms): 10,625 s on 16 vCPUs (AMD EPYC).", "starts for a second search with the learned potential PET-MAD and D3(BJ) (105 atoms): 416 s on 8 vCPUs (AMD EPYC).", "searches for saddles and their ends with a learned potential, and not DFT (105 atoms): 78 s on one shared H100.", "single points on a second search's paths with the learned potential PET-MAD and D3(BJ) (105 atoms): 86 s on 4 vCPUs (Intel Xeon).", "r²SCAN+rVV10 relaxation in VASP, with the learned potential PET-MAD choosing the steps, 10 runs (103 to 105 atoms): 213 to 563 s each on 32 vCPUs (AMD EPYC, Intel Xeon).", "r²SCAN+rVV10 relaxation of a molecule in VASP, with the learned potential PET-MAD choosing the steps (2 atoms): 57 s on 8 vCPUs (AMD EPYC).", "r²SCAN+rVV10 single point of a molecule in VASP, after a rough start in RPBE (2 atoms): 91 s on 8 vCPUs (AMD EPYC).", "r²SCAN+rVV10 search for saddles and their ends in VASP, with the learned potential PET-MAD choosing the steps (105 atoms): 5,679 s on 32 vCPUs (AMD EPYC).", "first guesses at the step's saddles with the learned potential PET-MAD and D3(BJ) (105 atoms): 413 s on 16 vCPUs (AMD EPYC).", "relaxations with a learned potential, and not DFT (105 atoms): 76 s on one shared H100.", "checks of the proposed structures with the learned potential PET-MAD and D3(BJ) (105 atoms): 33 s on 8 vCPUs (AMD EPYC).", "rev-vdW-DF2 single point of a molecule in VASP, after a rough start in RPBE (2 atoms): 48 s on 8 vCPUs (AMD EPYC).", "RPBE single point of a molecule in VASP, after a rough start in RPBE (2 atoms): 26 s on 8 vCPUs (AMD EPYC).", "HSE06-D3(BJ) single point of a molecule in VASP, after a rough start in RPBE (2 atoms): 37 s on 8 vCPUs (AMD EPYC).", "rev-vdW-DF2 single point in VASP, after a rough start in RPBE, 7 runs (103 to 105 atoms): 96 to 129 s each on 16 vCPUs (AMD EPYC).", "RPBE single point in VASP, after a rough start in RPBE, 7 runs (103 to 105 atoms): 91 to 107 s each on 16 vCPUs (AMD EPYC).", "HSE06-D3(BJ) single point in VASP, after a rough start in RPBE, 7 runs (103 to 105 atoms): 142 to 245 s each on 32 vCPUs (AMD EPYC, Intel Xeon).", "r²SCAN+rVV10 force constants by finite differences in VASP, 7 runs (103 to 105 atoms): 1,678 to 3,222 s each on 32 vCPUs (AMD EPYC).", "r²SCAN+rVV10 force constants by finite differences in VASP (2 atoms): 359 s on 8 vCPUs (AMD EPYC).", "search for adsorbed complexes with the learned potential PET-MAD and D3(BJ), 2 runs (105 atoms): 678 to 933 s each on 16 vCPUs (AMD EPYC, Intel Xeon)."]}